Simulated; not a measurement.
{"formula": "Am(HF)(BF4)2F", "space_group": "P2_1/m", "property": "magnetic ground state among collinear orders", "method": {"name": "r²SCAN", "program": "dft", "known_error": "On compounds of Ce, Yb and the actinides in our tests, it told rightly whether a magnet has a net moment or is an antiferromagnet in 29 of 41, and gave moments to 30 of 43 that have no magnetic order."}, "notes": ["The moments are spins alone, and a site's is that within a sphere whose radius is about 0.4 of its atom's shortest bond.", "The values with spin–orbit coupling rest on a further run, with no atom moved and the spins started along c. All the others leave it out.", "Nearly all the compounds of Am from which the hull is built are copies of like elements' compounds, so a missing competing phase is likelier than usual.", "A partly filled 5f shell has several states in r²SCAN, and a calculation can end in one that is up to 0.1 eV per atom above the lowest, with another gap and another ranking of the magnetic orders. In our tests against measurement, r²SCAN bound trivalent americium too weakly, by about 0.8 eV for each Am atom, and tetravalent by 0.4. So it can make americium divalent where it really isn't.", "The moments on americium are the spins alone, without the orbital moment. In trivalent americium, the usual kind, the orbital moment cancels the spin, so americium may really have no moment.", "r²SCAN puts the filled 5f levels of americium too high and the empty ones too low, so the real gap may be much wider than r²SCAN's, as it was by 1.5 to 2 eV in our tests of three dioxides.", "The ground state's two gaps alone don't show whether spin–orbit coupling has inverted the bands.", "With spin–orbit coupling a gap in r²SCAN is usually too narrow, unless the bands are inverted, so it needn't be nearer the real one than the gap without."], "caution": "Some of these results are doubtful; see the notes after them.", "structure": {"cell": {"a": 7.133, "b": 5.956, "c": 8.675, "beta": 113.04}, "sites": [["Am", "2e", 0.2338, 0.25, 0.1538], ["B", "2e", 0.4267, 0.25, 0.8095], ["B", "2e", 0.7418, 0.25, 0.5502], ["H", "2e", 0.9445, 0.25, 0.3597], ["F", "2a", 0, 0, 0], ["F", "2e", 0.2823, 0.25, 0.8841], ["F", "2e", 0.3365, 0.25, 0.6402], ["F", "2e", 0.5755, 0.25, 0.3958], ["F", "2e", 0.9225, 0.25, 0.5234], ["F", "2e", 0.9476, 0.25, 0.2496], ["F", "4f", 0.2644, 0.5583, 0.3583], ["F", "4f", 0.447, 0.5583, 0.1306]], "relaxed_in": "r²SCAN", "starting_structure": "a guess, made by putting other elements into another crystal's structure, with its cell estimated from like compounds, by learned potentials and a fit to DFT's volumes"}, "values": {"magnetic_order": "ferromagnetic", "kind_of_order_is_decided_in_this_method": false, "net_moment_μB_per_formula_unit": 6.0, "magnetisation_T": 0.41, "site_moments_μB": {"Am": 5.37}, "with_spin_orbit": {"sizes_of_spin_moments_μB": {"Am": 5.18}, "net_spin_moment_μB_per_formula_unit": 5.82}, "without_it_on_the_same_k_points": {"sizes_of_spin_moments_μB": {"Am": 5.37}, "net_spin_moment_μB_per_formula_unit": 6.0}, "list_of_orders": [{"order": "spins opposed in none of the Am–Am pairs at 4.49 Å, none at 6.19 Å and all at 6.44 Å", "energy_meV_per_magnetic_atom": -0.1}, {"order": "spins opposed in none of the Am–Am pairs at 4.49 Å, all at 6.19 Å and all at 6.44 Å", "energy_meV_per_magnetic_atom": -0.1}, {"order": "spins opposed in none of the Am–Am pairs at 4.49 Å, all at 6.19 Å and none at 6.44 Å", "energy_meV_per_magnetic_atom": 0.0}, {"order": "parallel spins", "energy_meV_per_magnetic_atom": 0}, {"order": "spins opposed in all of the Am–Am pairs at 4.49 Å, all at 6.19 Å and all at 6.44 Å", "energy_meV_per_magnetic_atom": 1.5}]}, "ground_state": {"method": "r²SCAN", "program": "dft", "energy_above_hull_meV_per_atom": 0}, "notes_on_the_results": {"notes": ["By their coarse meshes of k-points, the list's energies can be several meV off.", "The magnetic order is undecided, since the lowest states are too close to rank with confidence. One of them has opposed spins and no net moment, and the values are for another. The pairs that F bridges at over 140° are Am–F–Am at 4.49 Å (180°).", "This is the lowest state found from 11 collinear starts. The list's distances and energies, per Am, are from rougher runs with fewer k-points, on the structure relaxed from parallel spins. With the full k-points, and relaxed only where that promised a gain, the best other state lies within 0.1 meV per Am of it. In the rougher runs, an opposed order at +1.5 meV per Am has a gap in r²SCAN that is 0.23 eV wider than parallel spins'. The list leaves out further states, from +0.5 up."]}}